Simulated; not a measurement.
{"formula": "La4Mg5Co2", "space_group": "P2/m", "property": "optical response and colour of a metal", "method": {"name": "r²SCAN", "program": "dft", "known_error": "In our tests on 21 metals, its reflectance near 633 nm missed the measured one by 4 percentage points in the median, but by 19 to 28 in copper, TiN and AuAl₂, and in an earlier test by 38 in VN."}, "notes": ["The spectrum is that of independent particles, without local fields or spin–orbit coupling. The free electrons' damping isn't calculated, but taken as 0.1 eV. The transitions between bands are smeared by 0.1 eV, and their lifetimes, which would smooth peaks and dips, are left out.", "A reflectance is a flat surface's at normal incidence, and the colour is that of its mirror reflection in daylight. They and ε are means over polarisations. The film is free-standing and has that mean ε, and the sunlight is AM1.5G. The sphere is far smaller than the wavelength, and a value for a range is a mean over photon energy.", "r²SCAN misplaces the f levels of La, so the transitions from or to them are unreliable.", "The lowest plasmon is taken as the first energy at which ε₁ rises through zero with an ε₂ under 2, or under 5 if that zero is sharp. The strongest peak of energy loss can lie far higher. Over 8 eV ε₁ often grazes zero, so the plasmon can be many eV wide, and another zero could have counted. Its energy hasn't been tested against measurement.", "The remaining notes are on the crystal's structure and ground state.", "r²SCAN puts the magnetic metals Cr, Fe and Co too low in energy beside many of their compounds, so one that has been made can seem unstable, most of all where that element is among its competing phases."], "values": {"unscreened_plasma_energy_of_free_electrons_eV": 3.0, "least_unscreened_plasma_energy_over_polarisations_eV": 2.64, "polarisation_of_plasmon_and_onset": "in the direction in which the crystal conducts best", "lowest_plasmon_eV": 11.14, "interband_onset_eV": null, "reflectance_percent": {"450 nm": 55, "550 nm": 58, "633 nm": 62, "650 nm": 63}, "permittivity_at_633_nm": {"ε1": -8.1, "ε2": 15}, "interband_ε2": {"0.5 eV": 87, "0.75 eV": 54, "1 eV": 42, "1.25 eV": 32, "1.5 eV": 23, "2 eV": 15, "3 eV": 9.7, "5 eV": 4.0}, "plasmonic_quality_−ε1/ε2_at_633_nm": 0.53, "colour_CIELAB": {"L*": 81, "a*": 1, "b*": 3, "C*": 4}, "sunlight_absorbed_by_an_opaque_piece_percent": 35, "daylight_through_a_10_nm_film_percent": 30, "width_of_hyperbolic_range_eV": 0.0, "absorption_of_a_small_sphere_in_water_um2_per_um3": {"400 to 700 nm": 22, "700 to 1350 nm": 4.8}, "mean_interband_ε2_from_800_to_2500_nm": 44}, "structure": {"cell": {"a": 8.176, "b": 3.679, "c": 9.902, "beta": 94.85}, "sites": [["La", "2m", 0.3009, 0, 0.5514], ["La", "2m", 0.3357, 0, 0.1688], ["Mg", "1b", 0, 0.5, 0], ["Mg", "2n", 0.0441, 0.5, 0.328], ["Mg", "2n", 0.3123, 0.5, 0.8522], ["Co", "2n", 0.4155, 0.5, 0.3553]], "relaxed_in": "r²SCAN", "starting_structure": "a calculated one from the Alexandria database"}, "ground_state": {"method": "r²SCAN", "program": "dft", "energy_above_hull_meV_per_atom": 140, "magnetic_order": "none"}, "notes_on_the_results": {"notes": ["The free electrons' plasma energy is 3.00 eV (3.5 at 15° from c, 2.9 along b and 2.6 at 10° from a). The plasmon is given for light polarised in the direction in which the crystal conducts best. With the transitions between bands, the lowest plasmon lies at 11.14 eV, where that polarisation's ε₁ rises through zero and ε₂, with the free electrons' part, is 0.39.", "For light polarised in the direction in which the crystal conducts best, the ε₂ of the transitions between bands is already over 1 at 0.3 eV, the lowest energy that is looked at, so no onset is given. A clear window, in which it stays under 1 just above the plasmon, is looked for only where the plasmon lies under 5 eV.", "The absorption of a small sphere of it in water has no strong, clear peak between 0.5 and 5 eV, but rises to 120 μm² per μm³ by 5 eV. The sphere's plasmon needs ε₁ near −3.5 and a small ε₂."]}, "run_times": {"this_property": ["r²SCAN single point with independent-particle optics (11 atoms, 216 k-points, 108-point k-mesh for the optics, 206 bands, k·p interpolation between the k-points): 54 s on 16 vCPUs (AMD EPYC)."]}}